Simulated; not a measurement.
{"formula": "YNiGaGe2", "space_group": "Cmmm", "property": "optical response and colour of a metal", "method": {"name": "r²SCAN", "program": "dft", "known_error": "In our tests on 21 metals, its reflectance near 633 nm missed the measured one by 4 percentage points in the median, but by 19 to 28 in copper, TiN and AuAl₂, and in an earlier test by 38 in VN."}, "notes": ["The spectrum is that of independent particles, without local fields or spin–orbit coupling. The free electrons' damping isn't calculated, but taken as 0.1 eV. The transitions between bands are smeared by 0.1 eV, and their lifetimes, which would smooth peaks and dips, are left out.", "A reflectance is a flat surface's at normal incidence, and the colour is that of its mirror reflection in daylight. They and ε are means over polarisations. The film is free-standing and has that mean ε, and the sunlight is AM1.5G. The sphere is far smaller than the wavelength, and a value for a range is a mean over photon energy.", "The lowest plasmon is taken as the first energy at which ε₁ rises through zero with an ε₂ under 2, or under 5 if that zero is sharp. The strongest peak of energy loss can lie far higher. Over 8 eV ε₁ often grazes zero, so the plasmon can be many eV wide, and another zero could have counted. Its energy hasn't been tested against measurement."], "values": {"unscreened_plasma_energy_of_free_electrons_eV": 4.42, "least_unscreened_plasma_energy_over_polarisations_eV": 2.83, "polarisation_of_plasmon_and_onset": "along c", "lowest_plasmon_eV": 15.83, "interband_onset_eV": null, "reflectance_percent": {"450 nm": 50, "550 nm": 51, "633 nm": 49, "650 nm": 48}, "permittivity_at_633_nm": {"ε1": 8.2, "ε2": 19}, "interband_ε2": {"0.5 eV": 49, "0.75 eV": 35, "1 eV": 19, "1.25 eV": 12, "1.5 eV": 13, "2 eV": 20, "3 eV": 15, "5 eV": 12}, "colour_CIELAB": {"L*": 76, "a*": -1, "b*": 1, "C*": 1}, "sunlight_absorbed_by_an_opaque_piece_percent": 46, "daylight_through_a_10_nm_film_percent": 23, "width_of_hyperbolic_range_eV": 0.0, "absorption_of_a_small_sphere_in_water_um2_per_um3": {"400 to 700 nm": 13, "700 to 1350 nm": 7.7}, "mean_interband_ε2_from_800_to_2500_nm": 24}, "structure": {"cell": {"a": 4.083, "b": 21.88, "c": 4.025}, "sites": [["Y", "4i", 0, 0.1684, 0], ["Ni", "4j", 0, 0.3876, 0.5], ["Ga", "4j", 0, 0.0559, 0.5], ["Ge", "4i", 0, 0.4428, 0], ["Ge", "4j", 0, 0.284, 0.5]], "relaxed_in": "r²SCAN", "starting_structure": "a calculated one, made by putting other elements into a structure from the Materials Project or the Crystallography Open Database and relaxing it with the learned potential PET-OMat"}, "ground_state": {"method": "r²SCAN", "program": "dft", "energy_above_hull_meV_per_atom": 20, "magnetic_order": "none"}, "notes_on_the_results": {"notes": ["The free electrons' plasma energy is 4.42 eV (5.0 along a, 2.8 along b and 5.0 along c). The plasmon is given for light polarised along c, where the crystal conducts best. That polarisation's ε₁ first rises through zero at 1.39 eV, but with an ε₂ of 11 that is too damped to count as a plasmon. The lowest zero that is sharp, or has little loss, is the plasmon at 15.83 eV.", "Up to 8 eV, the mean ε₂ of the transitions between bands has a local peak of 20 at 2.1 eV. For light polarised along c, the ε₂ of the transitions between bands is already over 1 at 0.3 eV, the lowest energy that is looked at, so no onset is given. A clear window, in which it stays under 1 just above the plasmon, is looked for only where the plasmon lies under 5 eV.", "At 633 nm, depending on the polarisation, it reflects 47% along a, 47% along b and 52% along c, a contrast of 5 points.", "Between 0.5 and 5 eV, a small sphere of it in water absorbs with its most prominent peak at 1.32 eV, where its cross-section for each volume is 11 μm² per μm³ and ε is −2.9 + 11i for the polarisation that absorbs most. By 5 eV that cross-section has risen further, to 47. The sphere's plasmon needs ε₁ near −3.5 and a small ε₂.", "From 3.11 eV to 4.07 eV, ε₁ is negative for one polarisation and positive for another, and that is the widest of several such stretches. But to count as hyperbolic it has to be larger in size than ε₂ in both, and no such range is 0.05 eV wide. Within that stretch it comes nearest at 3.72 eV, where ε is −1.1 + 14i along a, 2.2 + 16i along b and 0.94 + 11i along c."]}, "run_times": {"this_property": ["r²SCAN single point with independent-particle optics (10 atoms, 324 k-points, 145 bands, k·p interpolation between the k-points): 2.2 min on 4 vCPUs (AMD EPYC)."]}}